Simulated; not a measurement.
{"formula": "C14H9ClN4O5S", "space_group": "P-1", "property": "Bader charges", "method": {"name": "r²SCAN+rVV10, with Bader's analysis of the density", "program": "our DFT code", "known_error": "In our tests on over 100 crystals, our DFT code's and VASP's mean charges of an element differed by 0.01 e in the median, and by about 0.3 e at most, in perchlorates, where our DFT code's match a calculation with all the electrons."}, "notes": ["Sites are numbered by element in the order of the structure's list, and are given only where an element's atoms differ by 0.05 e or more.", "A Bader charge is not an oxidation state: in a salt it's usually smaller, and in an alloy it also counts how the atoms share the space.", "Our own script averages the atoms' charges, and gives any maximum of the density on a bond between two like atoms of a non-metal or metalloid to those atoms."], "caution": "The crystal's structure or ground state is in some doubt; see the notes after the results.", "values": {"mean_charges_e": {"C": 0.23, "H": 0.21, "O": -0.64, "N": -0.47, "S": 0.07, "Cl": -0.17}, "charges_of_unlike_sites_e": {"C1": 0.1, "C2": 0.42, "C3": 0.05, "C4": 0.69, "C5": 0.27, "C6": 0.04, "C7": 0.0, "C8": 1.49, "C9": 0.0, "C10": -0.02, "C11": 0.02, "C12": 0.01, "C13": 0.22, "C14": 0.0, "H1": 0.52, "H2": 0.49, "H3": 0.15, "H4": 0.11, "H5": 0.1, "H6": 0.16, "H7": 0.12, "H8": 0.09, "H9": 0.15, "O1": -1.21, "O2": -0.48, "O3": -0.52, "O4": -0.49, "O5": -0.49, "N1": -1.34, "N2": -1.29, "N3": 0.38, "N4": 0.36}, "mean_basin_volumes_Å3": {"C": 9.8, "H": 4.9, "O": 15.6, "N": 10.3, "S": 30.8, "Cl": 28.4}}, "structure": {"cell": {"a": 7.679, "b": 7.768, "c": 14.23, "alpha": 100.7, "beta": 93.02, "gamma": 118.01}, "sites": [["C", "2i", 0.0086, 0.2594, 0.025], ["C", "2i", 0.078, 0.7505, 0.1705], ["C", "2i", 0.0928, 0.2446, 0.8618], ["C", "2i", 0.1219, 0.8614, 0.3473], ["C", "2i", 0.1355, 0.2529, 0.959], ["C", "2i", 0.1658, 0.7436, 0.0098], ["C", "2i", 0.2065, 0.7444, 0.106], ["C", "2i", 0.2024, 0.6657, 0.4444], ["C", "2i", 0.2687, 0.6657, 0.5448], ["C", "2i", 0.2993, 0.8106, 0.628], ["C", "2i", 0.3056, 0.5093, 0.5527], ["C", "2i", 0.3662, 0.8, 0.7184], ["C", "2i", 0.3727, 0.503, 0.6435], ["C", "2i", 0.4048, 0.6459, 0.7272], ["H", "2i", 0.1602, 0.6358, 0.2767], ["H", "2i", 0.1848, 0.9249, 0.4929], ["H", "2i", 0.1969, 0.241, 0.8143], ["H", "2i", 0.2692, 0.743, 0.961], ["H", "2i", 0.2729, 0.9344, 0.6247], ["H", "2i", 0.2809, 0.3943, 0.4893], ["H", "2i", 0.3392, 0.7395, 0.1311], ["H", "2i", 0.3874, 0.9132, 0.782], ["H", "2i", 0.4598, 0.6361, 0.7964], ["O", "2i", 0.1786, 0.5315, 0.3753], ["O", "2i", 0.371, 0.1547, 0.9321], ["O", "2i", 0.3922, 0.2219, 0.5744], ["O", "2i", 0.4243, 0.3699, 0.0662], ["O", "2i", 0.4616, 0.325, 0.7306], ["N", "2i", 0.1216, 0.7414, 0.2662], ["N", "2i", 0.1716, 0.8221, 0.4334], ["N", "2i", 0.3229, 0.2586, 0.9883], ["N", "2i", 0.4117, 0.3391, 0.6503], ["S", "2i", 0.0768, 0.0526, 0.3521], ["Cl", "2i", 0.0548, 0.2619, 0.145]], "relaxed_in": "r²SCAN+rVV10", "starting_structure": "a measured one from the Crystallography Open Database"}, "ground_state": {"method": "r²SCAN+rVV10", "program": "our DFT code", "energy_above_hull_meV_per_atom": 424, "magnetic_order": "none"}, "notes_on_the_results": {"notes": ["The remaining notes are on the crystal's structure and ground state.", "Its volume ends 7% smaller than in the measured structure from which it began. The calculation leaves out thermal and zero-point expansion.", "In our tests on crystals of molecules, so narrow a gap in r²SCAN+rVV10 was typically 25 to 40% narrower than HSE06's, which may itself be too narrow."]}, "run_times": {"this_property": ["Our DFT code, r²SCAN+rVV10 single point with Bader charges (68 atoms, 75 k-points): 1.9 min on 16 vCPUs (Intel Xeon)."]}}